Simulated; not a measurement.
{"material": "amorphous Si₃₀Al₂₈Y₂₆Ta₁₆ oxide", "family": "silicate, aluminate and oxynitride glasses", "design": {"Al": 28, "Mg": 0, "Sr": 0, "La": 0, "Y": 26, "Sc": 0, "Ta": 16, "Ti": 0, "nitrogen": 0}, "nominal_atomic_percent": {"Si": 10.68, "Al": 9.96, "Y": 9.25, "Ta": 5.69, "O": 64.41}, "method": "A learned potential (a NEP fitted to r²SCAN) cooled 16 melts of about 402 atoms from 3536 K at 7 K/ps in LAMMPS. Anions were kept from pairing in the melts, and any percentage of N in the name is of the anions. The densities and neighbours are the potential's, at 300 K, over the 16 that stayed amorphous. The mean coordination counts the anions around a cation, which lie within 2.4 Å of Al, 2.1 Å of Si, 2.6 Å of Ta and 3 Å of Y. The neighbours are counted in the same way. The rest are means over small cells, which the potential quenched faster. r²SCAN in the DFT code relaxed the atoms without spin, in a cell whose volume the potential had set, and HSE06 was run on the result. A gap lies between a cell's highest filled and lowest empty levels at Γ, so tail and defect states count. The formation energy is from the elements' crystals and O₂ and N₂ molecules, with no correction. The quench is many orders of magnitude faster than any real melt's, and the glass has no hydrogen or pores, so a deposited film may be denser or lighter. This composition may crystallise or unmix when it is really melted.", "check_against_measurements": {"summary": "This method's density was compared with 56 measurements on bulk silicate, aluminate and oxynitride glasses, of which 23 were new after the potential's last refit. It was 4% low on average and 11% low at worst, in the only glass with Ta, and a change between two glasses was off by 3.7% (root mean square). Only one glass had Ti, and every one with nitrogen also had Mg, Sr, Sc, Y or La. The number density is the same quantity over the known mean mass, so it has the same errors. No deposited film was compared, and nor was any gap, formation energy or coordination number.", "properties": {"density": {"bar": "met", "least_change_taken_as_resolved": "8%"}, "number density": {"bar": "met", "least_change_taken_as_resolved": "8%"}}}, "density_g_per_cm3": {"mean": 4.264, "standard_error": 0.014}, "atoms_per_nm3": {"mean": 74.376, "standard_error": 0.26}, "mean_coordination": {"mean": 5.046, "standard_error": 0.013}, "formation_energy_ev_per_atom": {"mean": -3.206, "standard_error": 0.007}, "r2scan_gap_ev": {"mean": 4.125, "standard_error": 0.108}, "hse06_gap_ev": {"mean": 5.281, "standard_error": 0.113}, "each_glass_density_g_per_cm3": [4.332, 4.285, 4.29, 4.285, 4.269, 4.267, 4.169, 4.359, 4.351, 4.237, 4.18, 4.21, 4.233, 4.297, 4.246, 4.21], "neighbours": {"Al": {"O": {"number": 4.308, "distance_angstrom": 1.803}}, "Si": {"O": {"number": 4.007, "distance_angstrom": 1.634}}, "Ta": {"O": {"number": 5.59, "distance_angstrom": 1.993}}, "Y": {"O": {"number": 6.705, "distance_angstrom": 2.38}}}, "small_cells": {"asked": 6, "relaxed": 6, "with_hse06": 6, "whose_relaxation_ended_early": 0, "with_crystalline_order": 0}, "run_times": ["a learned potential's quench at 7 K/ps in LAMMPS, 4 melts to a run, 4 runs (399 to 402 atoms): 3,756 to 4,264 s each on 4 vCPUs (AMD EPYC).", "a learned potential's quench of 6 small cells in LAMMPS (79 atoms): 218 s on 4 vCPUs (AMD EPYC).", "r²SCAN relaxation, 6 runs (79 to 82 atoms): 21 to 111 s each on 16 vCPUs (AMD EPYC).", "r²SCAN single point, 6 runs (79 to 82 atoms): 6 to 21 s each on 16 vCPUs (AMD EPYC, Intel Xeon).", "HSE06 single point, 6 runs (79 to 82 atoms): 14 to 59 s each on 16 vCPUs (AMD EPYC, Intel Xeon)."]}